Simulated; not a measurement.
{"material": "amorphous SiO₂/largely crystalline HfO₂ with an oxide layer of Tl", "family": "dipole layers between amorphous silica and largely crystalline hafnia", "design": {"dopant": "Tl", "codopant": null, "share": 50}, "added_cations_1e14_per_cm2": {"Tl": 7.26}, "method": "Learned potentials made this structure. NEP89 quenched the two films, and PET-MAD relaxed them, and then, with every mass set to 25 u, melted the middle of the stack at 5000 K, held it at 3200 K for 4.5 ps, cooled it to 1400 K in 9 ps and then to 100 K, and relaxed it. r²SCAN at 500 eV (PAW, Γ point, dipole correction) then relaxed it for up to 12 steps, towards 0.12 eV/Å. Atoms tagged 0 stayed where the potentials put them, and those tagged 2 moved as one body. The undoped stacks' and crystalline oxides' values were calculated beforehand in the DFT code, with the same PAW files. A threshold shift is the vacuum step of a blank, which is the same stack with a layer of HfO₂, less this stack's.", "check_against_measurements": "This method missed its check: for six elements, differences between mean shifts were 0.32 V off, where 0.25 was allowed and predicting no change gives 0.44. That supports a large change's direction, and not its size. The other quantities are unchecked. No measured shift was compared for Tl.", "limits": "There is no silicon channel, gate metal or fixed charge, and the layer was put at the interface by hand. The potentials have no explicit long-range electrostatics. PET-MAD's energies favour large dipoles more than r²SCAN's do, so it probably exaggerates differences between layers. The slab's free faces can set its gap. The melt's height is fixed by an assumed volume for each oxide, which the added thickness mostly repeats.", "note": "This is one small glass. Its step scatters from glass to glass by 0.6 to 1.2 V, depending on the layer, so only the mean of many is a prediction. A state's shares are as the DFT code divides it among the atoms, and another division would give other shares.", "zero_of_the_shifts": "The blank only adds HfO₂ to HfO₂, which should shift nothing, yet its vacuum step lies 0.26 ± 0.05 V from that of the stack with no layer, for an unknown cause. So the zero of these shifts is unsure by about that much, and those from the blank were mostly more negative than the measured ones.", "threshold_shift_of_all_cells_V": {"mean": -1.111, "standard_error": 0.082, "cells": 122, "mean_from_the_stack_with_no_layer": -0.859}, "r2SCAN": {"vacuum_step_hafnia_less_silica_eV": 0.252, "slab_gap_eV": 3.107, "highest_filled_state_shares": {"Si": 0.01, "O": 0.62, "Hf": 0.04, "Tl": 0.33}, "lowest_empty_state_shares": {"Si": 0.02, "O": 0.36, "Hf": 0.05, "Tl": 0.58}, "threshold_shift_V": -2.227, "largest_force_left_eV_per_angstrom": 0.102, "dopants": {"Tl": {"effective_coordination_number": 4.12, "oxygen_bond_angstrom": 2.665, "share_of_its_oxygens_on_Si": 0.52, "share_of_its_oxygens_on_Hf": 0.52}}, "Si_O_Si_bridges": 45, "oxygens_on_one_Si": 6, "O_O_bonds": 0}, "structure_from_the_learned_potentials": {"cell_angstrom": [10.5, 10.5, 29.0], "elements": "Si Si O O O Si O Si Si O O Si O O Si O O O O O O Si O O Si Si Si Si O O O Si O O O O Si O Si O O O O O Si O O O Si O O Si O Si O O Si O O O Si O Si O O O O O Si O Si O O O O Hf O Hf O Hf O O Hf O Hf Hf O O Hf O O O Hf O Hf O Hf O O O Hf O Hf O Hf Hf O Hf O O O O O O O O O O O O Hf O O O O Hf Hf O O Hf O O O Hf Hf Hf O Hf O O Hf O O O O O Tl Tl O Tl Tl Tl O Tl Tl Tl", "tags": "011011000100011110110110101111011001110111111100100100111010000011000100212111112222122221121212211111221112212111212121221212121222212221112211111111111111", "positions_angstrom": [[5.265, 9.789, 6.232], [7.583, 5.757, 9.308], [2.979, 3.675, 12.205], [4.364, 3.748, 6.637], [8.715, 5.334, 10.395], [1.434, 3.123, 12.456], [2.082, 4.79, 7.288], [4.171, 7.804, 8.246], [0.012, 1.104, 6.959], [3.475, 10.074, 11.916], [4.382, 6.175, 7.965], [0.307, 8.926, 5.968], [2.952, 1.602, 7.442], [7.973, 1.232, 12.294], [10.066, 8.711, 11.184], [8.762, 5.871, 14.747], [6.391, 2.945, 10.978], [5.263, 8.869, 7.61], [8.927, 2.797, 10.454], [8.828, 9.295, 12.095], [6.665, 4.502, 8.758], [3.872, 8.561, 11.431], [1.77, 2.921, 9.184], [0.81, 10.486, 6.071], [8.748, 0.056, 13.203], [8.231, 9.89, 6.205], [1.589, 6.642, 12.155], [5.986, 6.686, 11.722], [1.04, 3.127, 13.983], [0.838, 9.721, 11.074], [0.596, 0.721, 8.457], [7.689, 5.138, 13.784], [2.272, 5.787, 10.891], [3.448, 6.298, 5.596], [4.139, 8.991, 5.306], [7.108, 6.291, 12.772], [2.091, 0.224, 11.302], [8.098, 3.84, 12.846], [2.056, 1.378, 8.775], [2.736, 7.8, 12.246], [9.318, 8.418, 9.759], [1.484, 5.995, 13.574], [6.562, 6.707, 10.182], [4.742, 5.664, 11.95], [9.839, 4.148, 10.286], [1.561, 1.585, 11.912], [1.498, 8.148, 5.177], [10.365, 4.466, 8.764], [7.861, 2.725, 11.695], [6.758, 9.815, 5.546], [2.825, 8.132, 7.387], [5.692, 3.526, 9.624], [8.307, 6.558, 8.057], [2.994, 7.885, 5.78], [3.958, 8.207, 9.818], [2.792, 0.507, 9.851], [3.53, 4.834, 11.229], [8.932, 0.849, 6.596], [0.172, 7.306, 11.685], [9.318, 9.075, 5.278], [3.603, 5.219, 6.857], [0.397, 2.699, 6.849], [4.455, 2.186, 7.244], [5.073, 0.924, 6.407], [4.269, 4.211, 9.94], [0.414, 3.999, 11.482], [5.297, 2.321, 8.643], [10.45, 8.149, 7.386], [1.056, 3.74, 7.958], [5.378, 8.195, 11.962], [9.045, 8.014, 8.216], [8.076, 9.159, 7.638], [2.086, 5.48, 23.764], [7.358, 9.706, 17.911], [9.082, 5.48, 23.76], [7.655, 5.665, 16.541], [2.481, 6.737, 18.802], [3.795, 5.531, 19.642], [0.592, 9.903, 18.047], [7.486, 0.314, 19.673], [9.075, 2.671, 23.819], [2.081, 0.23, 23.769], [0.333, 1.522, 23.397], [0.337, 0.268, 21.814], [8.975, 3.154, 18.445], [9.088, 9.359, 22.3], [9.087, 0.231, 23.771], [0.332, 2.994, 22.011], [3.834, 6.77, 23.396], [5.383, 6.807, 19.375], [6.641, 4.646, 14.931], [5.583, 7.92, 23.823], [7.062, 5.569, 19.694], [5.579, 0.229, 23.756], [5.901, 8.272, 17.938], [7.342, 0.263, 21.813], [2.085, 4.107, 22.292], [8.793, 4.404, 20.024], [2.127, 1.476, 20.064], [5.664, 1.509, 19.648], [5.489, 2.752, 18.094], [5.716, 9.554, 20.153], [9.079, 4.105, 22.294], [7.32, 5.516, 21.814], [2.12, 8.572, 18.138], [3.943, 0.236, 19.708], [9.091, 1.603, 19.896], [5.577, 4.11, 22.296], [2.086, 2.672, 23.82], [2.233, 8.389, 16.186], [2.084, 7.922, 23.822], [3.995, 9.254, 18.272], [2.119, 9.486, 20.148], [7.558, 1.745, 17.873], [7.338, 8.24, 22.011], [5.629, 1.956, 16.23], [5.579, 5.478, 23.774], [5.47, 9.562, 16.193], [3.822, 0.261, 21.808], [0.382, 2.42, 18.261], [5.584, 9.351, 22.293], [5.576, 2.67, 23.82], [6.018, 6.926, 16.51], [3.835, 8.236, 22.003], [9.126, 9.602, 20.198], [3.829, 1.52, 23.39], [2.237, 2.893, 18.729], [3.831, 2.984, 21.995], [5.524, 4.288, 20.178], [7.333, 6.769, 23.398], [0.337, 8.24, 22.001], [0.338, 5.517, 21.809], [7.326, 2.99, 22.001], [0.291, 0.439, 19.703], [0.337, 6.774, 23.392], [2.085, 9.358, 22.294], [3.838, 5.513, 21.812], [6.876, 0.372, 16.244], [10.249, 0.248, 13.67], [7.797, 6.844, 18.316], [7.329, 1.524, 23.392], [9.089, 7.92, 23.823], [2.196, 4.278, 20.155], [6.883, 4.328, 17.982], [9.313, 4.59, 17.11], [3.664, 1.572, 18.074], [1.095, 4.947, 15.663], [3.319, 0.19, 15.623], [3.881, 4.144, 18.094], [10.382, 6.708, 19.612], [3.98, 7.158, 14.944], [6.79, 10.16, 10.147], [7.783, 10.429, 14.508], [4.368, 3.702, 14.818], [10.493, 8.314, 15.089], [10.278, 1.745, 15.449]]}, "structure_after_r2SCAN": {"cell_angstrom": [10.5, 10.5, 29.0], "elements": "Si Si O O O Si O Si Si O O Si O O Si O O O O O O Si O O Si Si Si Si O O O Si O O O O Si O Si O O O O O Si O O O Si O O Si O Si O O Si O O O Si O Si O O O O O Si O Si O O O O Hf O Hf O Hf O O Hf O Hf Hf O O Hf O O O Hf O Hf O Hf O O O Hf O Hf O Hf Hf O Hf O O O O O O O O O O O O Hf O O O O Hf Hf O O Hf O O O Hf Hf Hf O Hf O O Hf O O O O O Tl Tl O Tl Tl Tl O Tl Tl Tl", "tags": "011011000100011110110110101111011001110111111100100100111010000011000100212111112222122221121212211111221112212111212121221212121222212221112211111111111111", "positions_angstrom": [[5.265, 9.789, 6.232], [7.594, 5.744, 9.31], [2.984, 3.627, 12.171], [4.364, 3.748, 6.637], [8.711, 5.282, 10.39], [1.445, 3.083, 12.443], [2.082, 4.79, 7.288], [4.171, 7.804, 8.246], [0.012, 1.104, 6.959], [3.496, 10.029, 11.896], [4.382, 6.175, 7.965], [0.307, 8.926, 5.968], [2.952, 1.602, 7.442], [7.926, 1.138, 12.244], [10.104, 8.657, 11.165], [8.741, 5.669, 14.768], [6.404, 2.926, 10.96], [5.263, 8.869, 7.61], [8.932, 2.725, 10.39], [8.852, 9.222, 12.051], [6.665, 4.502, 8.758], [3.88, 8.51, 11.437], [1.777, 2.919, 9.174], [0.81, 10.486, 6.071], [8.71, -0.049, 13.173], [8.231, 9.89, 6.205], [1.601, 6.566, 12.102], [5.997, 6.624, 11.732], [1.042, 3.052, 13.965], [0.865, 9.674, 11.06], [0.596, 0.721, 8.457], [7.699, 4.98, 13.75], [2.287, 5.747, 10.812], [3.448, 6.298, 5.596], [4.139, 8.991, 5.306], [7.105, 6.166, 12.775], [2.111, 0.184, 11.293], [8.205, 3.752, 12.764], [2.056, 1.378, 8.775], [2.725, 7.749, 12.209], [9.343, 8.406, 9.741], [1.511, 5.807, 13.452], [6.594, 6.698, 10.198], [4.744, 5.617, 11.902], [9.83, 4.095, 10.274], [1.572, 1.541, 11.89], [1.498, 8.148, 5.177], [10.365, 4.466, 8.764], [7.877, 2.638, 11.641], [6.758, 9.815, 5.546], [2.825, 8.132, 7.387], [5.698, 3.518, 9.619], [8.307, 6.558, 8.057], [2.994, 7.885, 5.78], [3.972, 8.188, 9.814], [2.794, 0.49, 9.834], [3.525, 4.789, 11.203], [8.932, 0.849, 6.596], [0.191, 7.242, 11.632], [9.318, 9.075, 5.278], [3.603, 5.219, 6.857], [0.397, 2.699, 6.849], [4.455, 2.186, 7.244], [5.073, 0.924, 6.407], [4.265, 4.182, 9.907], [0.416, 3.926, 11.446], [5.297, 2.321, 8.643], [10.45, 8.149, 7.386], [1.056, 3.74, 7.958], [5.39, 8.139, 11.966], [9.045, 8.014, 8.216], [8.076, 9.159, 7.638], [2.074, 4.756, 23.647], [7.363, 9.196, 17.823], [9.069, 4.756, 23.644], [7.636, 5.259, 16.529], [2.456, 6.04, 18.695], [3.77, 4.855, 19.539], [0.551, 9.105, 17.879], [7.518, -0.24, 19.569], [9.063, 1.947, 23.703], [2.068, -0.494, 23.653], [0.32, 0.798, 23.281], [0.324, -0.456, 21.698], [9.03, 2.623, 18.242], [9.076, 8.635, 22.184], [9.074, -0.493, 23.655], [0.32, 2.27, 21.895], [3.822, 6.046, 23.28], [5.344, 6.147, 19.358], [6.665, 4.326, 14.819], [5.571, 7.196, 23.707], [7.034, 4.933, 19.61], [5.567, -0.494, 23.64], [5.919, 7.733, 18.026], [7.329, -0.461, 21.697], [2.072, 3.384, 22.176], [8.762, 3.695, 19.916], [2.004, 0.763, 19.812], [5.657, 0.84, 19.604], [5.495, 2.187, 18.104], [5.736, 8.864, 20.007], [9.067, 3.381, 22.178], [7.307, 4.792, 21.698], [2.16, 7.864, 18.018], [3.921, -0.392, 19.601], [9.278, 0.925, 19.561], [5.564, 3.386, 22.18], [2.074, 1.948, 23.704], [2.288, 7.768, 16.076], [2.072, 7.198, 23.706], [3.981, 8.642, 18.186], [2.089, 8.766, 20.027], [7.496, 1.245, 17.847], [7.326, 7.516, 21.895], [5.615, 1.492, 16.16], [5.567, 4.754, 23.658], [5.456, 9.082, 16.113], [3.809, -0.463, 21.692], [0.443, 2.126, 17.748], [5.572, 8.628, 22.176], [5.564, 1.946, 23.704], [5.922, 6.408, 16.562], [3.822, 7.513, 21.887], [9.081, 8.917, 20.089], [3.816, 0.797, 23.274], [2.204, 2.258, 18.56], [3.818, 2.26, 21.879], [5.521, 3.573, 20.021], [7.321, 6.046, 23.282], [0.324, 7.516, 21.885], [0.326, 4.794, 21.693], [7.314, 2.266, 21.885], [0.28, -0.448, 19.606], [0.324, 6.05, 23.276], [2.073, 8.634, 22.178], [3.826, 4.79, 21.696], [6.83, -0.093, 16.175], [10.164, 0.282, 13.676], [7.723, 6.366, 18.352], [7.317, 0.8, 23.276], [9.076, 7.196, 23.707], [2.19, 3.567, 20.04], [6.853, 3.81, 17.832], [9.307, 4.324, 17.199], [3.72, 0.957, 18.003], [1.166, 4.97, 15.655], [3.348, -0.219, 15.59], [3.845, 3.53, 17.958], [10.368, 5.955, 19.46], [4.251, 6.963, 14.815], [6.793, 10.048, 10.228], [7.678, 10.135, 14.376], [4.391, 3.359, 14.876], [10.518, 8.328, 15.255], [9.812, 2.107, 15.126]]}, "run_times": ["melt and quench of 2 cells with the learned potential PET-MAD, 64 runs (156 atoms): 1,839 to 5,260 s each on 4 vCPUs (AMD EPYC, Intel Xeon).", "r²SCAN relaxation, 122 runs (156 atoms): 89 to 1,435 s each on 16 vCPUs (AMD EPYC, Intel Xeon).", "HSE06 single point, 4 runs (156 atoms): 441 to 870 s each on 16 vCPUs (AMD EPYC, Intel Xeon)."]}